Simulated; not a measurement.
{"material": "amorphous SiO₂/largely crystalline HfO₂ with an oxide layer of 75% Ti and 25% Ga", "family": "dipole layers between amorphous silica and largely crystalline hafnia", "design": {"dopant": "Ga", "codopant": "Ti", "share": 75}, "added_cations_1e14_per_cm2": {"Ga": 1.81, "Ti": 5.44}, "method": "Learned potentials made this structure. NEP89 quenched the two films, and PET-MAD relaxed them, and then, with every mass set to 25 u, melted the middle of the stack at 5000 K, held it at 3200 K for 4.5 ps, cooled it to 1400 K in 9 ps and then to 100 K, and relaxed it. r²SCAN at 500 eV (PAW, Γ point, dipole correction) then relaxed it for up to 12 steps, towards 0.12 eV/Å. Atoms tagged 0 stayed where the potentials put them, and those tagged 2 moved as one body. The undoped stacks' and crystalline oxides' values were calculated beforehand in the DFT code, with the same PAW files. A threshold shift is the vacuum step of a blank, which is the same stack with a layer of HfO₂, less this stack's.", "check_against_measurements": "This method missed its check: for six elements, differences between mean shifts were 0.32 V off, where 0.25 was allowed and predicting no change gives 0.44. That supports a large change's direction, and not its size. The other quantities are unchecked. No measured shift was compared for Ga. Measured with Ti alone, in other stacks: about +0.25 V for 1 nm of its oxide (Maeng et al., Applied Physics Letters 96, 082905, 2010).", "limits": "There is no silicon channel, gate metal or fixed charge, and the layer was put at the interface by hand. The potentials have no explicit long-range electrostatics. PET-MAD's energies favour large dipoles more than r²SCAN's do, so it probably exaggerates differences between layers. The slab's free faces can set its gap. The melt's height is fixed by an assumed volume for each oxide, which the added thickness mostly repeats.", "note": "This is one small glass. Its step scatters from glass to glass by 0.6 to 1.2 V, depending on the layer, so only the mean of many is a prediction. A state's shares are as the DFT code divides it among the atoms, and another division would give other shares.", "zero_of_the_shifts": "The blank only adds HfO₂ to HfO₂, which should shift nothing, yet its vacuum step lies 0.26 ± 0.05 V from that of the stack with no layer, for an unknown cause. So the zero of these shifts is unsure by about that much, and those from the blank were mostly more negative than the measured ones.", "threshold_shift_of_all_cells_V": {"mean": 0.003, "standard_error": 0.065, "cells": 126, "mean_from_the_stack_with_no_layer": 0.259}, "r2SCAN": {"vacuum_step_hafnia_less_silica_eV": -2.071, "slab_gap_eV": 3.129, "highest_filled_state_shares": {"O": 0.95, "Si": 0.01, "Hf": 0.01, "Ga": 0.0, "Ti": 0.03}, "lowest_empty_state_shares": {"O": 0.2, "Si": 0.01, "Hf": 0.02, "Ga": 0.02, "Ti": 0.76}, "threshold_shift_V": 0.213, "largest_force_left_eV_per_angstrom": 0.054, "dopants": {"Ga": {"effective_coordination_number": 3.82, "oxygen_bond_angstrom": 1.857, "share_of_its_oxygens_on_Si": 0.38, "share_of_its_oxygens_on_Hf": 0.25}, "Ti": {"effective_coordination_number": 4.41, "oxygen_bond_angstrom": 1.885, "share_of_its_oxygens_on_Si": 0.38, "share_of_its_oxygens_on_Hf": 0.46}}, "Si_O_Si_bridges": 43, "oxygens_on_one_Si": 11, "O_O_bonds": 0}, "structure_from_the_learned_potentials": {"cell_angstrom": [10.5, 10.5, 29.0], "elements": "O O Si O Si O O O O O Si Si O O O O O O O Si O O Si O O O O O Si O O O O Si O Si O Si O O Si O O O Si O O O Si O Si Si Si Si Si O O O O O O O O O Si Si Si Si O Si O Si Hf O O O Hf Hf O O O O O O Hf Hf O O O O O O O O O O O O O O O Hf Hf O O Hf Hf O O Hf Hf O O O Hf O O Hf Hf Hf O Hf O O O O O Hf O O Hf Hf O Hf O O O O Hf Hf O O Hf Hf O O O Ga O O O O Ti O O O O Ti Ga O Ti O Ti O Ti O Ti", "tags": "00010011011110000011101100110101000001010110010010111111110011111000000011221221212122212111122122222211211112222122112211212112221121111212111211111111111111111111111", "positions_angstrom": [[3.497, 2.172, 6.318], [4.709, 10.22, 8.645], [0.591, 2.062, 8.68], [7.518, 2.624, 9.176], [2.102, 1.363, 6.329], [1.678, 7.81, 5.221], [0.878, 1.833, 10.235], [3.182, 2.979, 10.586], [9.574, 1.588, 8.337], [8.38, 0.733, 10.721], [7.011, 4.012, 9.763], [9.371, 5.388, 11.449], [5.61, 3.792, 10.532], [1.025, 2.388, 5.663], [9.637, 4.157, 6.411], [4.038, 8.484, 5.873], [7.383, 0.137, 8.288], [5.687, 0.768, 6.478], [4.267, 6.187, 10.833], [4.333, 3.45, 9.59], [10.186, 6.094, 10.25], [10.448, 8.305, 8.954], [4.546, 10.206, 10.314], [8.082, 4.651, 10.772], [1.365, 6.654, 7.601], [8.922, 6.267, 8.032], [8.108, 7.731, 10.108], [2.275, 7.318, 9.762], [2.509, 8.99, 5.979], [7.759, 9.231, 12.254], [2.26, 10.498, 5.453], [3.149, 0.429, 10.77], [4.19, 7.248, 8.249], [8.236, 1.189, 9.156], [9.948, 6.637, 5.686], [6.011, 10.142, 7.62], [7.526, 5.428, 5.992], [3.554, 6.323, 9.403], [5.747, 3.474, 6.393], [5.34, 0.567, 15.935], [4.978, 2.168, 6.933], [10.397, 4.377, 12.138], [1.77, 2.077, 12.592], [4.911, 2.234, 8.576], [9.001, 5.64, 6.54], [6.292, 7.143, 12.067], [5.216, 6.1, 6.353], [1.629, 1.094, 7.877], [1.627, 1.15, 14.923], [0.963, 3.523, 8.04], [4.712, 7.377, 11.827], [9.389, 7.129, 9.303], [2.262, 1.763, 11.089], [1.058, 7.854, 16.216], [7.755, 7.704, 11.717], [3.675, 4.773, 8.847], [3.913, 7.3, 13.205], [2.081, 2.703, 15.017], [6.573, 4.87, 8.446], [2.074, 9.091, 7.531], [7.146, 1.072, 13.243], [4.475, 8.733, 10.968], [1.05, 0.689, 16.438], [4.623, 2.468, 19.919], [7.281, 0.246, 11.849], [6.244, 4.941, 6.839], [4.938, 7.596, 6.881], [1.471, 7.997, 8.527], [6.199, 8.6, 7.153], [1.042, 6.544, 6.002], [1.518, 5.007, 5.718], [0.704, 3.779, 6.438], [10.01, 8.893, 19.518], [6.189, 4.869, 18.128], [6.376, 6.451, 21.964], [9.876, 3.928, 21.774], [6.364, 3.594, 19.696], [8.126, 5.336, 22.256], [8.121, 9.215, 23.71], [8.153, 10.256, 20.094], [6.376, 3.927, 21.772], [7.978, 5.024, 20.072], [2.875, 6.451, 21.966], [3.517, 9.921, 17.692], [4.625, 5.337, 22.256], [1.124, 0.088, 22.242], [8.129, 6.776, 23.776], [8.113, 2.505, 19.958], [9.874, 1.208, 21.956], [1.019, 2.561, 19.912], [9.846, 5.539, 18.535], [8.015, 7.252, 16.38], [6.377, 2.103, 18.141], [4.623, 9.216, 23.714], [4.625, 6.775, 23.779], [1.177, 4.986, 20.182], [6.372, 9.179, 21.761], [4.623, 3.962, 23.725], [9.875, 6.454, 21.954], [4.623, 1.52, 23.771], [9.876, 9.182, 21.759], [6.376, 7.926, 23.347], [4.547, 6.122, 18.42], [4.674, 10.276, 20.013], [2.875, 9.177, 21.76], [8.099, 1.076, 18.47], [9.798, 3.837, 19.709], [3.872, 5.598, 16.068], [7.921, 9.703, 15.436], [1.124, 5.336, 22.255], [9.876, 7.924, 23.341], [1.126, 3.962, 23.727], [1.124, 1.52, 23.773], [2.91, 0.21, 14.655], [2.875, 7.925, 23.347], [2.874, 1.203, 21.955], [0.161, 0.654, 14.288], [4.7, 1.034, 18.41], [9.875, 2.67, 23.354], [6.375, 2.669, 23.353], [2.882, 1.955, 18.208], [0.973, 1.216, 18.401], [8.124, 3.962, 23.729], [9.965, 3.322, 14.514], [2.873, 3.927, 21.771], [8.322, 7.758, 19.346], [2.826, 4.816, 18.182], [4.623, 0.087, 22.24], [1.12, 6.775, 23.776], [6.374, 1.203, 21.958], [7.916, 6.007, 17.993], [2.843, 3.515, 19.723], [8.124, 1.52, 23.775], [2.999, 8.813, 19.627], [1.234, 10.297, 19.845], [1.139, 6.235, 16.386], [1.167, 7.732, 20.061], [1.124, 9.215, 23.713], [1.243, 6.248, 18.563], [8.125, 0.09, 22.241], [6.651, 9.924, 17.993], [5.17, 8.36, 15.558], [6.5, 8.741, 19.661], [2.875, 2.669, 23.35], [2.966, 7.373, 18.226], [9.73, 2.364, 18.151], [5.858, 0.359, 11.031], [3.86, 7.024, 14.954], [10.47, 8.676, 15.352], [0.76, 3.782, 16.895], [8.372, 4.473, 16.693], [4.702, 7.709, 19.96], [9.53, 3.255, 16.264], [2.555, 8.267, 15.668], [8.434, 1.514, 16.148], [0.517, 8.135, 17.757], [8.799, 6.627, 12.374], [0.89, 3.576, 13.426], [7.009, 0.822, 15.034], [6.16, 7.413, 18.006], [6.84, 8.535, 16.46], [4.561, 5.01, 20.124], [2.146, 4.547, 15.905], [1.78, 5.006, 14.197], [9.813, 10.331, 15.683], [9.719, 10.307, 17.959], [3.923, 9.833, 15.88]]}, "structure_after_r2SCAN": {"cell_angstrom": [10.5, 10.5, 29.0], "elements": "O O Si O Si O O O O O Si Si O O O O O O O Si O O Si O O O O O Si O O O O Si O Si O Si O O Si O O O Si O O O Si O Si Si Si Si Si O O O O O O O O O Si Si Si Si O Si O Si Hf O O O Hf Hf O O O O O O Hf Hf O O O O O O O O O O O O O O O Hf Hf O O Hf Hf O O Hf Hf O O O Hf O O Hf Hf Hf O Hf O O O O O Hf O O Hf Hf O Hf O O O O Hf Hf O O Hf Hf O O O Ga O O O O Ti O O O O Ti Ga O Ti O Ti O Ti O Ti", "tags": "00010011011110000011101100110101000001010110010010111111110011111000000011221221212122212111122122222211211112222122112211212112221121111212111211111111111111111111111", "positions_angstrom": [[3.497, 2.172, 6.318], [4.709, 10.22, 8.645], [0.591, 2.062, 8.68], [7.518, 2.619, 9.208], [2.102, 1.363, 6.329], [1.678, 7.81, 5.221], [0.918, 1.813, 10.243], [3.219, 2.884, 10.632], [9.574, 1.588, 8.337], [8.418, 0.692, 10.695], [7.003, 4.014, 9.765], [9.385, 5.389, 11.414], [5.602, 3.786, 10.533], [1.025, 2.388, 5.663], [9.637, 4.157, 6.411], [4.038, 8.484, 5.873], [7.383, 0.137, 8.288], [5.687, 0.768, 6.478], [4.306, 6.134, 10.766], [4.327, 3.428, 9.598], [10.203, 6.086, 10.219], [10.448, 8.305, 8.954], [4.608, 10.154, 10.289], [8.077, 4.666, 10.766], [1.365, 6.654, 7.601], [8.922, 6.267, 8.032], [8.112, 7.711, 10.093], [2.279, 7.303, 9.756], [2.509, 8.99, 5.979], [7.724, 9.194, 12.215], [2.26, 10.498, 5.453], [3.165, 0.286, 10.726], [4.19, 7.248, 8.249], [8.236, 1.189, 9.156], [9.948, 6.637, 5.686], [6.011, 10.142, 7.62], [7.526, 5.428, 5.992], [3.539, 6.297, 9.372], [5.747, 3.474, 6.393], [5.538, 0.4, 15.828], [4.978, 2.168, 6.933], [10.427, 4.364, 12.058], [1.914, 1.821, 12.619], [4.911, 2.234, 8.576], [9.001, 5.64, 6.54], [6.344, 7.03, 12.048], [5.216, 6.1, 6.353], [1.629, 1.094, 7.877], [1.856, 1.091, 14.394], [0.963, 3.523, 8.04], [4.787, 7.316, 11.737], [9.398, 7.126, 9.288], [2.321, 1.618, 11.042], [1.304, 7.625, 15.939], [7.775, 7.666, 11.697], [3.618, 4.725, 8.856], [3.932, 7.316, 13.073], [2.47, 2.591, 14.816], [6.573, 4.87, 8.446], [2.074, 9.091, 7.531], [7.231, 1.059, 13.186], [4.635, 8.665, 10.868], [1.191, 0.728, 16.0], [4.995, 2.152, 19.607], [7.308, 0.222, 11.805], [6.244, 4.941, 6.839], [4.938, 7.596, 6.881], [1.471, 7.997, 8.527], [6.199, 8.6, 7.153], [1.042, 6.544, 6.002], [1.518, 5.007, 5.718], [0.704, 3.779, 6.438], [10.362, 8.59, 19.222], [6.562, 4.608, 17.839], [6.758, 6.092, 21.655], [10.258, 3.569, 21.465], [6.74, 3.288, 19.38], [8.507, 4.976, 21.947], [8.503, 8.856, 23.4], [8.523, 9.941, 19.798], [6.758, 3.567, 21.463], [8.345, 4.701, 19.78], [3.257, 6.091, 21.656], [3.68, 9.716, 17.426], [5.007, 4.977, 21.947], [1.506, -0.271, 21.932], [8.51, 6.417, 23.467], [8.502, 2.203, 19.665], [10.256, 0.848, 21.647], [1.401, 2.224, 19.577], [10.187, 5.319, 18.31], [8.351, 7.018, 16.095], [6.759, 1.811, 17.86], [5.005, 8.857, 23.404], [5.007, 6.416, 23.47], [1.569, 4.652, 19.859], [6.754, 8.82, 21.451], [5.005, 3.603, 23.416], [10.257, 6.094, 21.645], [5.005, 1.161, 23.461], [10.257, 8.823, 21.449], [6.758, 7.566, 23.037], [4.91, 5.845, 18.148], [5.063, 9.946, 19.676], [3.257, 8.817, 21.45], [8.485, 0.779, 18.192], [10.184, 3.541, 19.396], [4.204, 5.377, 15.76], [8.144, 9.515, 15.148], [1.506, 4.977, 21.946], [10.257, 7.564, 23.032], [1.508, 3.603, 23.418], [1.506, 1.16, 23.463], [3.135, 0.065, 14.378], [3.257, 7.566, 23.038], [3.256, 0.844, 21.645], [0.392, 0.35, 13.896], [5.054, 0.75, 18.084], [10.257, 2.31, 23.045], [6.756, 2.31, 23.043], [3.257, 1.71, 17.872], [1.383, 0.899, 18.056], [8.506, 3.603, 23.419], [10.346, 3.036, 14.311], [3.255, 3.567, 21.462], [8.655, 7.469, 19.06], [3.224, 4.531, 17.856], [5.005, -0.272, 21.931], [1.502, 6.416, 23.467], [6.756, 0.844, 21.649], [8.273, 5.766, 17.711], [3.218, 3.205, 19.394], [8.506, 1.161, 23.465], [3.319, 8.504, 19.32], [1.607, 9.98, 19.554], [1.457, 6.01, 16.08], [1.524, 7.404, 19.762], [1.505, 8.856, 23.403], [1.596, 5.937, 18.242], [8.506, -0.27, 21.932], [7.026, 9.642, 17.685], [5.412, 8.205, 15.325], [6.824, 8.45, 19.352], [3.257, 2.31, 23.041], [3.316, 7.087, 17.918], [10.125, 2.066, 17.879], [5.871, 0.375, 11.02], [4.105, 6.868, 14.77], [10.719, 8.452, 15.097], [1.113, 3.635, 16.74], [8.782, 4.188, 16.481], [5.044, 7.386, 19.671], [9.947, 2.976, 16.088], [2.798, 8.102, 15.459], [8.747, 1.268, 15.939], [0.821, 7.842, 17.495], [8.85, 6.623, 12.36], [1.101, 3.59, 13.186], [7.22, 0.664, 14.943], [6.489, 7.149, 17.7], [7.148, 8.293, 16.16], [4.93, 4.681, 19.823], [2.506, 4.313, 15.655], [2.069, 4.893, 13.923], [10.095, 10.146, 15.339], [10.119, 10.033, 17.673], [4.103, 9.658, 15.607]]}, "run_times": ["melt and quench of 2 cells with the learned potential PET-MAD, 64 runs (167 atoms): 2,525 to 5,817 s each on 4 vCPUs (AMD EPYC, Intel Xeon).", "r²SCAN relaxation, 128 runs (167 atoms): 104 to 1,191 s each on 16 vCPUs (AMD EPYC, Intel Xeon).", "HSE06 single point, 4 runs (167 atoms): 773 to 1,158 s each on 16 vCPUs (Intel Xeon)."]}